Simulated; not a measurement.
{"formula": "C2H7NS", "space_group": "Cc", "property": "effective masses", "method": {"name": "r²SCAN+rVV10 without spin–orbit coupling or phonons, as the bare bands' conductivity masses, averaged over each edge's carriers at 300 K", "program": "The DFT code and BoltzTraP2 26.3.1", "known_error": "We have no test on crystals of molecules, whose masses depend strongly on the functional, and whose real carriers often hop as small polarons."}, "notes": ["A carrier's mass is the harmonic mean over directions.", "The distance to the next band is the least at one k-point, among the states within 0.1 eV of the edge.", "Coordinates of k are in the reciprocal axes of the conventional cell.", "The remaining notes are on the crystal's structure and ground state.", "In a crystal of molecules, the gap in r²SCAN+rVV10 was typically 35 to 45% narrower than by G₀W₀ in our tests."], "values": {"electron_mass_mₑ": 1.5, "electron_masses_by_direction_mₑ": {"at 10° from c": 1.2, "along b": 1.7, "at 10° from the normal to the bc plane": 1.8}, "electron_density_of_states_mass_mₑ": 2.1, "effective_density_of_conduction_states_at_300_K_per_cm3": 7.9e+19, "conduction_bottom_at": "near k = (0, 0.75, 0)", "distance_to_the_next_conduction_band_eV": 0.65, "hole_mass_mₑ": 1.6, "hole_masses_by_direction_mₑ": {"at 7° from [10−1]": 0.87, "along b": 1.6, "at 20° from the normal to the bc plane": 7.7}, "hole_density_of_states_mass_mₑ": 2.0, "effective_density_of_valence_states_at_300_K_per_cm3": 7.2e+19, "valence_top_at": "zone-boundary point k = (0, 1, 0)", "distance_to_the_next_valence_band_eV": 0.16}, "structure": {"cell": {"a": 5.199, "b": 9.13, "c": 8.779, "beta": 100.13}, "sites": [["C", "4a", 0, 0.0039, 0], ["C", "4a", 0.2334, 0.4895, 0.8978], ["H", "4a", -0.0212, 0.3726, 0.244], ["H", "4a", 0.0829, 0.4628, 0.9661], ["H", "4a", 0.1428, 0.0354, 0.9282], ["H", "4a", 0.151, 0.2891, 0.4018], ["H", "4a", 0.2325, 0.4036, 0.8111], ["H", "4a", 0.3031, 0.3414, 0.2496], ["H", "4a", 0.4949, 0.4072, 0.5829], ["N", "4a", 0.1622, 0.3694, 0.3169], ["S", "4a", 0.0985, 0.1665, 0.6019]], "relaxed_in": "r²SCAN+rVV10", "starting_structure": "a measured one from the Crystallography Open Database"}, "ground_state": {"method": "r²SCAN+rVV10", "program": "dft", "energy_above_hull_meV_per_atom": 79, "magnetic_order": "none"}, "run_times": {"this_property": ["r²SCAN+rVV10 single point with band energies, 5 runs (22 atoms, 48 k-points): from 9 s (bands at 93 k-points) to 17 s (bands at 253 k-points) on 16 vCPUs (AMD EPYC), summing to 70 s.", "r²SCAN+rVV10 single point with band energies (22 atoms, 48 k-points, bands at 1 k-point): 10 s on 4 vCPUs (AMD EPYC).", "BoltzTraP2, band interpolation and Boltzmann transport (22 atoms, 5 bands, 542 irreducible k-points): 11 s on 4 vCPUs (AMD EPYC).", "Together these used 20 vCPU-minutes."]}}